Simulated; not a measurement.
{"formula": "Ni7Rh", "space_group": "Fm-3m", "property": "magnetic moments under pressure", "method": {"name": "r²SCAN, from cells of slightly less and more volume with the shape and atoms relaxed, at 0 K", "program": "dft", "known_error": "In our tests of r²SCAN on three strongly magnetic metals, the net moment's fall with pressure was within 12% of the measured one in two of them, but three times too small in YFe₂, and in 29 crystals whose d ln m/d ln V was 1 or more, another meta-GGA found no magnetic order in half, and typically differed by a factor of two in the rest."}, "notes": ["The remaining notes are on the crystal's structure and ground state.", "r²SCAN can give a metal moments that are too large, or that the real one lacks, and can choose the wrong order."], "values": {"log_moment_slope_with_log_volume": 0.86, "hydrostatic_bulk_modulus_GPa": 219}, "structure": {"cell": {"a": 7.075}, "sites": [["Ni", "4a", 0, 0, 0], ["Ni", "24d", 0, 0.25, 0.25], ["Rh", "4b", 0.5, 0.5, 0.5]], "relaxed_in": "r²SCAN", "starting_structure": "a calculated one from the Alexandria database"}, "ground_state": {"method": "r²SCAN", "program": "dft", "energy_above_hull_meV_per_atom": 14, "magnetic_order": "ferromagnetic"}, "notes_on_the_results": {"notes": ["With 2% less and more volume (steps of 0.02 in ln V), and the shape and atoms relaxed, in the same magnetic order, the pressure changes by +4.61 and −4.16 GPa, which is a bulk modulus of 219 GPa.", "The integral of the spin density's size, which is 0.94 μB per atom, changes by −1.63% when squeezed and by +1.82% when stretched, so d ln m/d ln V is 0.86. The net moment changes by −0.083 and +0.098 μB per formula unit."]}, "run_times": {"this_property": ["r²SCAN relaxation in a fixed cell, 3 runs (8 atoms, 1,024 k-points, spin-polarised, 1 step): 9 to 10 s each on 16 vCPUs (AMD EPYC), summing to 28 s."]}}